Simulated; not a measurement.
{"case": "Ni in place of Mo at the interface of MoSi₂(110) on Si(001)", "method": "The results below are calculated by density functional theory, and not measured. Each follows the name of its functional. The learned potential PET-MAD relaxed 245 starting structures. From its lowest and undistorted sites, r²SCAN in our DFT code (PAW, 500 eV, Gaussian smearing of 0.1 eV) relaxed 22 to 0.02 eV/Å on a shifted 3×2 k-mesh, and gave the listed sites' values on 6×4. The slab has a dipole correction. Its two ends are held, at the distance that PET-MAD's relaxation or else the clean cell gave, unless r²SCAN's stress across it was over 0.3 GPa and so reset that. HSE06, also in our DFT code, ran on the whole cell at r²SCAN's structures. Its value is its difference from r²SCAN on 3×2, added to r²SCAN's. Taking that on 2×1 instead moves the energies and shifts that are given by up to 0.09 eV. For 2 of HSE06's sites our DFT code warned that a state with a gap or unpaired electrons might lie lower, which wasn't pursued. Band edges are the bulk crystal's in the same functional, placed in the cell by the potential at its atoms. For the lower density, only each region's lowest site, and any undistorted rival of a distorted one, were relaxed again by r²SCAN in a wider cell, with spin where they had it and values on 2×3. The meshes leave a change of under about 0.03 eV between the densities unresolved. A site has spin only where a moment is given. Nothing has spin–orbit coupling.", "check_against_measurements": "This method failed its check against measurements: r²SCAN missed 14 segregation and partition energies at silicides and germanides by 0.46 eV (root mean square), against 0.28 eV for guessing zero, though nearly all of those rest on one study each and about half weren't at equilibrium. Its shifts at the lowest site missed 22 measured changes in the effective barrier, mostly at unknown densities of dopant, by 0.26 eV, against 0.29 eV for guessing no change, and had the right sign for only 11 of the 15 that were 0.1 eV or more. No measurement tested the segregation energy from the semiconductor's interior, which site is lowest, the barriers themselves, or any value in HSE06 or at the lower density.", "numerical_checks": "In 24 cases at contacts, r²SCAN single points in VASP came within 0.08 eV of our DFT code's for one segregation energy each and any shift, and a finer k-mesh moved those by up to 0.04 eV. A longer search found no lower site for that energy but for a form of Se in Si that only a dense sheet can take. A slab thinner by a fifth moved four dopants' energies at one contact by up to 0.07 eV from the semiconductor's interior and 0.13 eV from the metal's.", "limits": "This is one ordered interface at 0 K, with one dopant atom in each cell. It has no steps, dislocations, vacancies, clusters or second phases, which can dominate a real sample, and nothing tests whether so much of the dopant would dissolve.", "interface": "Calculated figures here are r²SCAN's, unless another method is named. MoSi₂ (C11b, space group I4/mmm, with a = 3.20 and c = 7.82 Å before straining) is laid with its (110) face on Si(001), and its [1 −1 1] direction along the semiconductor's [1 1 0]. The semiconductor has r²SCAN's own lattice, and the contact is strained to fit it, by +2.3% along that direction and −1.8% across it. This orientation was picked because it fits a small cell, and needn't be the one in which a real film grows. The Si ends in a plane of 6 Si, with 2 bonds between those atoms. The next plane has 2 Si, and the one over it 10 Si and 5 Mo. At the interface, 2 Si lie off the contact's own sites, and are counted with it. The bonds from the semiconductor to the contact, up to 1.2 times the sum of the covalent radii, are 8 Si–Si of 2.41 to 2.62 Å and 6 Si–Mo of 2.50 to 2.71 Å. The slab has 29 Å of the semiconductor under 15 Å of the contact. The contact's far face is held on the strained crystal's sites, and is bare. Hydrogen closes every bond of the semiconductor's far face. The learned potential PET-MAD searched over where each crystal ends and how the two lie, with single atoms of Mo and Si added or removed, and r²SCAN relaxed 10 of its lowest structures. The lowest of those was taken. Short anneals with that potential then found no lower arrangement of the same atoms, and in r²SCAN another is only 0.15 eV higher. The search may have missed a lower structure, and kept only abrupt ones, so any mixing or further reaction of the two crystals is left out. The structure wasn't compared with a measured one.", "definitions": "The segregation energy is that of the cell with Ni on the lowest site found at the interface, less that with it on the lowest found in one side's interior, both in place of Mo. It is negative where the dopant prefers the interface, which reaches from about 3.7 Å under the boundary to 3.2 Å over it. The boundary is the height at which Si, below, meets MoSi₂. The energies in sites count from that lowest site at the interface. Every cell is neutral and has one dopant, so in an interior too the dopants form a sheet. Its carriers can pass to the other side, 1 to 2 nm away, so that reference isn't a bulk crystal's at a set Fermi level. The shift is the doped cell's barrier for electrons less the clean cell's, from the electrostatic potential at the deep atoms of each side, so that it includes any band bending in the first 1 to 2 nm. The barrier for holes changes by as much the other way. A barrier lies between the Fermi level and a band edge of bulk Si, and is negative where the Fermi level is in that band. Ni was also tried in place of Si or as an interstitial, with DFT only where the potential put that near the lowest. Sites that replace different atoms are compared at the chemical potentials that the crystals Si and MoSi₂ set.", "warnings": ["Some of these results are doubtful; see the notes after them."], "dopant_density_in_1e14_per_cm2": 1.12, "segregation_energy_eV": {"from the interior of MoSi₂": {"r2SCAN": -1.21, "HSE06": -1.23}}, "electron_barrier_shift_eV": {"r2SCAN": 0.08, "HSE06": 0.07}, "lowest_site_at_the_interface": {"relaxed_in": "r2SCAN", "place": "the second atomic layer of MoSi₂", "sort": "in place of Mo", "height_over_the_boundary_A": 2.4, "neighbours": "8 Si at 2.32 to 2.92 Å and 2 Mo at 2.91 to 2.97 Å", "replaces_atom": 146, "moved_off_that_site_A": 0.5}, "barriers_eV": {"r2SCAN": {"clean": {"for electrons": 0.61, "for holes": 0.17}, "doped": {"for electrons": 0.69, "for holes": 0.09}}, "HSE06": {"clean": {"for electrons": 0.82, "for holes": 0.33}, "doped": {"for electrons": 0.89, "for holes": 0.26}}}, "at_a_lower_density_in_r2SCAN": {"dopant_density_in_1e14_per_cm2": 0.56, "segregation_energy_eV": {"from the interior of MoSi₂": -1.3}, "electron_barrier_shift_eV": 0.04, "neighbours_at_the_interface": "8 Si at 2.32 to 2.92 Å and 2 Mo at 2.90 to 2.98 Å"}, "over_all_sorts_of_site_in_r2SCAN": {"lowest_sort": {"at the interface": "as an interstitial", "inside Si": "as an interstitial", "inside MoSi₂": "in place of Mo"}, "segregation_energy_eV": {"from the interior of Si": -1.68, "from the interior of MoSi₂": -1.97}, "electron_barrier_shift_eV": -0.08}, "sites": [{"relaxed_in": "r2SCAN", "place": "the interior of Si", "sort": "as an interstitial", "height_over_the_boundary_A": -13.0, "neighbours": "6 Si at 2.29 to 2.36 Å", "counts_as_the_interface": false, "energy_eV": {"r2SCAN": 0.93}}, {"relaxed_in": "r2SCAN", "place": "the interface", "sort": "as an interstitial", "height_over_the_boundary_A": 0.4, "neighbours": "6 Si at 2.19 to 2.33 Å and 2 Mo at 2.78 to 2.86 Å", "counts_as_the_interface": true, "energy_eV": {"r2SCAN": -0.75, "HSE06": -0.76}, "electron_barrier_shift_eV": {"r2SCAN": -0.08, "HSE06": -0.08}}, {"relaxed_in": "r2SCAN", "place": "the second atomic layer of MoSi₂", "sort": "in place of Mo", "height_over_the_boundary_A": 2.2, "neighbours": "10 Si at 2.36 to 3.17 Å and 2 Mo at 2.88 to 3.30 Å", "replaces_atom": 182, "largest_move_of_another_atom_A": 1.6, "counts_as_the_interface": true, "energy_eV": {"r2SCAN": 0.32}, "electron_barrier_shift_eV": {"r2SCAN": -0.14}}, {"relaxed_in": "r2SCAN", "place": "the second atomic layer of MoSi₂", "sort": "in place of Mo", "height_over_the_boundary_A": 2.2, "neighbours": "9 Si at 2.38 to 2.89 Å and 2 Mo at 3.01 to 3.06 Å", "replaces_atom": 155, "counts_as_the_interface": true, "energy_eV": {"r2SCAN": 0.38}, "electron_barrier_shift_eV": {"r2SCAN": -0.12}}, {"relaxed_in": "r2SCAN", "place": "the second atomic layer of MoSi₂", "sort": "in place of Mo", "height_over_the_boundary_A": 2.3, "neighbours": "8 Si at 2.35 to 3.01 Å and 2 Mo at 2.99 to 3.01 Å", "replaces_atom": 173, "counts_as_the_interface": true, "energy_eV": {"r2SCAN": 0.15, "HSE06": 0.1}, "electron_barrier_shift_eV": {"r2SCAN": -0.1, "HSE06": -0.13}}, {"relaxed_in": "r2SCAN", "place": "the second atomic layer of MoSi₂", "sort": "in place of Mo", "height_over_the_boundary_A": 2.4, "neighbours": "8 Si at 2.32 to 2.92 Å and 2 Mo at 2.91 to 2.97 Å", "replaces_atom": 146, "moved_off_that_site_A": 0.5, "counts_as_the_interface": true, "energy_eV": {"r2SCAN": 0.0, "HSE06": 0.0}, "electron_barrier_shift_eV": {"r2SCAN": 0.08, "HSE06": 0.07}}, {"relaxed_in": "r2SCAN", "place": "the interior of MoSi₂", "sort": "in place of Mo", "height_over_the_boundary_A": 8.8, "neighbours": "10 Si at 2.50 to 2.76 Å and 4 Mo at 3.11 to 3.26 Å", "replaces_atom": 241, "counts_as_the_interface": false, "energy_eV": {"r2SCAN": 1.21, "HSE06": 1.23}}], "change_in_an_electrons_potential_energy": {"about": "In r²SCAN, with the dopant on that lowest site: the median over the other atoms in slices of 4 Å, against the deep atoms of Si.", "height_over_the_boundary_A": [-29, -26, -22, -18, -14, -10, -6, -2, 2, 5, 10, 14], "eV": [0.0, 0.0, 0.0, 0.0, 0.0, 0.0, 0.0, -0.03, -0.14, -0.07, -0.08, -0.07]}, "structures": {"about": "Cartesian positions in Å, both relaxed in r²SCAN. The doped one has the lowest site at the interface, and began from PET-MAD's relaxed structure. Atoms count from 1.", "cell": [[-7.6993, 0.0, 0.0], [-3.8496, -11.5489, 0.0], [0.0, 0.0, 58.7172]], "boundary_z": 36.64, "held_atoms": [1, 2, 9, 10, 17, 18, 25, 26, 33, 34, 41, 42, 49, 50, 51, 52, 53, 54, 55, 56, 57, 58, 59, 60, 198, 199, 200, 201, 202, 203, 210, 211, 212, 213, 214, 215, 222, 223, 224, 225, 226, 227, 234, 235, 236, 237, 238, 239, 246, 247, 248, 249, 250, 251], "clean": ["Si -3.856 -9.312 7.873", "Si -5.780 -1.961 9.158", "Si -5.780 -0.032 10.518", "Si -3.855 -3.843 11.878", "Si -3.855 -1.918 13.239", "Si -1.930 -5.771 14.599", "Si -1.930 -3.846 15.961", "Si -7.704 -7.695 17.320", "Si -3.856 -5.462 7.873", "Si -9.630 -9.660 9.159", "Si -9.630 -7.731 10.518", "Si -7.705 -11.543 11.878", "Si -7.705 -9.618 13.238", "Si -1.930 -1.921 14.600", "Si -5.779 -11.545 15.961", "Si -7.704 -3.846 17.322", "Si -7.705 -9.312 7.873", "Si -1.931 -1.961 9.158", "Si -1.931 -0.032 10.518", "Si -7.705 -3.843 11.878", "Si -7.705 -1.918 13.239", "Si -5.780 -5.771 14.599", "Si -5.780 -3.846 15.961", "Si -3.855 -7.696 17.321", "Si -7.705 -5.462 7.873", "Si -5.781 -9.660 9.159", "Si -5.780 -7.731 10.518", "Si -3.855 -11.543 11.878", "Si -3.855 -9.618 13.238", "Si -5.780 -1.921 14.600", "Si -9.629 -11.545 15.961", "Si -3.855 -3.846 17.322", "Si -7.705 -1.613 7.873", "Si -5.780 -5.810 9.159", "Si -5.780 -3.881 10.518", "Si -3.855 -7.693 11.878", "Si -3.855 -5.768 13.238", "Si -9.629 -9.621 14.599", "Si -9.630 -7.696 15.960", "Si -7.704 -11.544 17.322", "Si -3.856 -1.613 7.873", "Si -9.630 -5.810 9.159", "Si -1.930 -3.881 10.518", "Si -7.705 -7.693 11.878", "Si -7.705 -5.768 13.238", "Si -5.780 -9.621 14.599", "Si -5.780 -7.696 15.959", "Si -3.854 -11.544 17.322", "H -3.856 -7.839 7.670", "H -3.856 -9.879 6.500", "H -3.855 -6.029 6.500", "H -3.856 -3.989 7.670", "H -7.705 -7.839 7.670", "H -7.705 -9.879 6.500", "H -7.705 -3.989 7.671", "H -7.705 -6.029 6.500", "H -7.705 -0.140 7.669", "H -7.705 -2.180 6.500", "H -3.856 -0.140 7.670", "H -3.856 -2.179 6.500", "Si -7.704 -5.772 18.683", "Si -5.779 -9.619 20.045", "Si -5.778 -7.695 21.409", "Si -3.854 -11.541 22.764", "Si -3.854 -9.621 24.134", "Si -5.785 -1.925 25.479", "Si -5.780 -0.010 26.845", "Si -3.849 -3.821 28.200", "Si -7.704 -1.921 18.682", "Si -5.779 -5.772 20.044", "Si -5.779 -3.847 21.402", "Si -3.854 -7.694 22.774", "Si -3.852 -5.767 24.134", "Si -9.625 -9.623 25.494", "Si -9.617 -7.693 26.849", "Si -3.863 -0.011 28.216", "Si -3.855 -5.772 18.683", "Si -9.629 -9.618 20.045", "Si -9.629 -7.695 21.410", "Si -7.705 -11.545 22.766", "Si -7.702 -9.623 24.131", "Si -1.932 -1.921 25.478", "Si -1.936 -0.008 26.852", "Si -7.713 -3.837 28.231", "Si -3.854 -1.920 18.682", "Si -1.930 -5.773 20.044", "Si -1.930 -3.847 21.402", "Si -7.702 -7.695 22.771", "Si -7.700 -5.766 24.128", "Si -5.780 -9.624 25.497", "Si -5.778 -7.690 26.848", "Si -0.005 -0.020 28.202", "Si -7.704 -9.618 18.683", "Si -1.929 -1.920 20.044", "Si -5.780 -11.544 21.404", "Si -7.704 -3.845 22.762", "Si -7.707 -1.919 24.118", "Si -5.779 -5.762 25.495", "Si -5.787 -3.834 26.859", "Si -3.848 -7.688 28.197", "Si -3.854 -9.619 18.683", "Si -5.779 -1.920 20.044", "Si -9.629 -11.543 21.404", "Si -3.854 -3.849 22.763", "Si -3.858 -1.925 24.121", "Si -1.922 -5.766 25.491", "Si -1.924 -3.835 26.847", "Si -7.695 -7.692 28.221", "Si -3.836 -1.923 29.603", "Si -1.973 -5.756 30.933", "Si -1.922 -3.853 32.334", "Si -7.795 -7.653 33.459", "Si -7.775 -5.882 34.981", "Si -6.288 -8.710 36.560", "Si -7.705 -9.632 29.564", "Si -1.915 -1.905 30.991", "Si -5.693 -11.505 32.349", "Si -7.692 -3.898 33.704", "Si -7.542 -2.010 35.078", "Si -5.976 -6.318 36.410", "Si -7.694 -1.919 29.611", "Si -5.763 -5.743 30.910", "Si -5.752 -3.871 32.350", "Si -4.010 -7.735 33.654", "Si -3.949 -5.806 35.091", "Si -9.625 -8.876 36.279", "Si -3.852 -9.633 29.526", "Si -5.756 -1.939 30.973", "Si -9.564 -11.528 32.285", "Si -3.821 -3.825 33.734", "Si -3.722 -1.792 35.027", "Si -9.705 -6.485 36.242", "Si -3.859 -5.746 29.537", "Si -9.650 -9.627 30.901", "Si -9.777 -7.708 32.252", "Si -7.647 -11.451 33.667", "Si -7.757 -9.443 34.928", "Si -1.781 -1.751 36.389", "Si -7.719 -5.766 29.590", "Si -5.757 -9.648 30.892", "Si -5.836 -7.704 32.189", "Si -7.574 -0.044 33.706", "Si -3.810 -9.670 35.106", "Si -5.587 -1.819 36.459", "Si -7.582 -3.050 38.649", "Mo -10.034 -7.574 38.612", "Si -8.727 -5.231 38.451", "Si -1.766 -1.847 40.937", "Mo -4.283 -6.435 40.936", "Si -3.026 -4.115 40.914", "Si -3.675 -0.670 43.191", "Mo -6.232 -5.285 43.190", "Si -4.949 -2.950 43.187", "Si -3.536 -5.362 38.739", "Mo -6.191 -9.890 38.767", "Si -4.864 -7.569 38.569", "Si -5.599 -4.145 40.949", "Mo -8.162 -8.740 40.895", "Si -6.857 -6.423 40.871", "Si -7.522 -2.990 43.167", "Mo -10.075 -7.588 43.182", "Si -8.795 -5.267 43.167", "Si -3.630 -9.902 38.716", "Mo -2.417 -2.957 38.682", "Si -1.130 -0.745 38.779", "Si -5.584 -8.735 40.898", "Mo -4.311 -1.810 40.958", "Si -6.887 -11.038 40.931", "Si -7.519 -7.608 43.149", "Mo -6.235 -0.658 43.192", "Si -8.792 -9.876 43.158", "Si -7.470 -7.570 38.577", "Mo -6.272 -0.667 38.702", "Si -8.763 -9.938 38.477", "Si -9.408 -6.447 40.850", "Mo -4.311 -11.044 40.942", "Si -3.007 -8.715 40.914", "Si -3.665 -5.300 43.170", "Mo -6.231 -9.895 43.188", "Si -4.942 -7.570 43.176", "Si -3.705 -0.643 38.687", "Mo -6.192 -5.267 38.728", "Si -5.084 -2.856 38.810", "Si -9.449 -11.054 40.876", "Mo -8.165 -4.115 40.942", "Si -6.892 -1.793 40.904", "Si -3.665 -9.913 43.171", "Mo -2.387 -2.968 43.197", "Si -1.095 -0.643 43.184", "Si -4.937 -10.931 36.826", "Si -4.473 -4.067 36.985", "Si -9.444 -11.068 45.432", "Mo -8.157 -4.126 45.445", "Si -6.870 -1.796 45.433", "Si -3.668 -9.914 47.696", "Mo -2.382 -2.969 47.702", "Si -1.094 -0.642 47.696", "Si -5.594 -8.762 49.956", "Mo -4.307 -1.814 49.956", "Si -6.870 -11.035 49.956", "Si -7.518 -7.607 52.217", "Mo -6.231 -0.659 52.217", "Si -8.794 -9.880 52.217", "Si -1.745 -1.833 45.438", "Mo -4.306 -6.435 45.447", "Si -3.021 -4.109 45.437", "Si -3.670 -0.676 47.697", "Mo -6.232 -5.280 47.701", "Si -4.945 -2.953 47.697", "Si -9.443 -11.072 49.956", "Mo -8.156 -4.124 49.956", "Si -6.870 -1.796 49.956", "Si -3.668 -9.917 52.217", "Mo -2.382 -2.969 52.217", "Si -1.095 -0.641 52.217", "Si -9.442 -6.452 45.432", "Mo -4.308 -11.051 45.446", "Si -3.017 -8.724 45.429", "Si -3.669 -5.297 47.697", "Mo -6.232 -9.898 47.702", "Si -4.944 -7.572 47.696", "Si -5.594 -4.143 49.956", "Mo -8.156 -8.744 49.956", "Si -6.870 -6.415 49.956", "Si -7.518 -2.988 52.217", "Mo -10.081 -7.589 52.217", "Si -8.794 -5.261 52.217", "Si -5.596 -4.145 45.436", "Mo -8.155 -8.744 45.442", "Si -6.871 -6.419 45.432", "Si -7.519 -2.987 47.696", "Mo -10.081 -7.589 47.701", "Si -8.794 -5.263 47.695", "Si -1.744 -1.833 49.956", "Mo -4.307 -6.434 49.956", "Si -3.020 -4.106 49.956", "Si -3.668 -0.678 52.217", "Mo -6.231 -5.279 52.217", "Si -4.944 -2.951 52.217", "Si -5.593 -8.759 45.435", "Mo -4.308 -1.815 45.451", "Si -6.869 -11.033 45.438", "Si -7.519 -7.606 47.695", "Mo -6.232 -0.659 47.701", "Si -8.794 -9.881 47.695", "Si -9.443 -6.452 49.956", "Mo -4.307 -11.053 49.956", "Si -3.020 -8.725 49.956", "Si -3.668 -5.297 52.217", "Mo -6.231 -9.899 52.217", "Si -4.944 -7.570 52.217"], "doped": ["Si -3.856 -9.312 7.791", "Si -5.780 -1.961 9.076", "Si -5.766 -0.033 10.435", "Si -3.837 -3.847 11.795", "Si -3.825 -1.923 13.155", "Si -1.897 -5.778 14.515", "Si -1.885 -3.854 15.875", "Si -7.655 -7.706 17.234", "Si -3.856 -5.462 7.791", "Si -9.630 -9.660 9.076", "Si -9.615 -7.731 10.435", "Si -7.687 -11.547 11.794", "Si -7.675 -9.623 13.154", "Si -1.897 -1.928 14.515", "Si -5.734 -11.553 15.876", "Si -7.655 -3.857 17.236", "Si -7.705 -9.312 7.790", "Si -1.931 -1.961 9.076", "Si -1.916 -0.033 10.435", "Si -7.687 -3.847 11.795", "Si -7.675 -1.923 13.154", "Si -5.746 -5.778 14.515", "Si -5.734 -3.854 15.875", "Si -3.806 -7.706 17.235", "Si -7.705 -5.462 7.791", "Si -5.781 -9.660 9.076", "Si -5.766 -7.731 10.435", "Si -3.837 -11.547 11.794", "Si -3.825 -9.623 13.153", "Si -5.746 -1.928 14.515", "Si -9.584 -11.553 15.875", "Si -3.806 -3.856 17.237", "Si -7.705 -1.613 7.790", "Si -5.780 -5.810 9.076", "Si -5.766 -3.882 10.435", "Si -3.837 -7.697 11.794", "Si -3.825 -5.773 13.154", "Si -9.596 -9.628 14.514", "Si -9.584 -7.704 15.874", "Si -7.655 -11.555 17.236", "Si -3.856 -1.613 7.790", "Si -9.630 -5.810 9.076", "Si -1.916 -3.882 10.435", "Si -7.687 -7.697 11.794", "Si -7.675 -5.773 13.154", "Si -5.746 -9.628 14.514", "Si -5.734 -7.704 15.874", "Si -3.805 -11.555 17.237", "H -3.856 -7.839 7.588", "H -3.856 -9.879 6.418", "H -3.855 -6.029 6.418", "H -3.856 -3.989 7.588", "H -7.705 -7.839 7.587", "H -7.705 -9.879 6.418", "H -7.705 -3.989 7.588", "H -7.705 -6.029 6.418", "H -7.705 -0.140 7.587", "H -7.705 -2.180 6.417", "H -3.856 -0.140 7.588", "H -3.856 -2.179 6.417", "Si -7.643 -5.784 18.595", "Si -5.715 -9.632 19.958", "Si -5.702 -7.710 21.321", "Si -3.774 -11.556 22.677", "Si -3.762 -9.636 24.045", "Si -5.686 -1.948 25.387", "Si -5.668 -0.033 26.749", "Si -3.736 -3.839 28.108", "Si -7.643 -1.932 18.597", "Si -5.715 -5.786 19.956", "Si -5.702 -3.862 21.315", "Si -3.774 -7.711 22.684", "Si -3.760 -5.786 24.046", "Si -9.531 -9.642 25.406", "Si -9.512 -7.714 26.765", "Si -3.747 -0.024 28.120", "Si -3.794 -5.783 18.596", "Si -9.564 -9.632 19.958", "Si -9.552 -7.709 21.322", "Si -7.625 -11.563 22.679", "Si -7.611 -9.640 24.042", "Si -1.834 -1.941 25.388", "Si -1.826 -0.026 26.756", "Si -7.599 -3.867 28.143", "Si -3.794 -1.932 18.596", "Si -1.865 -5.787 19.956", "Si -1.853 -3.863 21.314", "Si -7.622 -7.712 22.683", "Si -7.609 -5.784 24.040", "Si -5.684 -9.640 25.406", "Si -5.675 -7.711 26.764", "Si 0.111 -0.054 28.102", "Si -7.643 -9.630 18.596", "Si -1.865 -1.934 19.957", "Si -5.704 -11.558 21.317", "Si -7.624 -3.863 22.674", "Si -7.614 -1.936 24.029", "Si -5.684 -5.784 25.407", "Si -5.679 -3.857 26.769", "Si -3.741 -7.712 28.111", "Si -3.794 -9.631 18.597", "Si -5.714 -1.934 19.958", "Si -9.552 -11.557 21.317", "Si -3.773 -3.868 22.674", "Si -3.763 -1.946 24.031", "Si -1.827 -5.788 25.404", "Si -1.813 -3.857 26.757", "Si -7.588 -7.715 28.142", "Si -3.710 -1.933 29.501", "Si -1.858 -5.780 30.853", "Si -1.814 -3.872 32.252", "Si -7.593 -7.703 33.290", "Si -7.552 -5.898 34.725", "Si -6.350 -8.675 36.549", "Si -7.583 -9.656 29.486", "Si -1.792 -1.935 30.895", "Si -5.558 -11.549 32.263", "Si -7.552 -3.874 33.569", "Si -7.475 -2.033 35.023", "Si -5.867 -6.323 36.338", "Si -7.573 -1.950 29.517", "Si -5.630 -5.762 30.826", "Si -5.607 -3.867 32.247", "Si -3.852 -7.769 33.612", "Si -3.799 -5.831 35.056", "Si -9.390 -8.871 36.169", "Si -3.723 -9.671 29.423", "Si -5.625 -1.950 30.866", "Si -9.449 -11.557 32.204", "Si -3.705 -3.851 33.676", "Si -3.657 -1.820 34.973", "Si -9.414 -6.432 36.018", "Si -3.738 -5.764 29.445", "Si -9.534 -9.657 30.816", "Si -9.631 -7.736 32.170", "Si -7.518 -11.511 33.566", "Si -7.602 -9.483 34.757", "Si -1.725 -1.759 36.338", "Si -7.599 -5.790 29.514", "Si -5.614 -9.695 30.794", "Si -5.629 -7.748 32.075", "Si -7.451 -0.072 33.647", "Si -3.636 -9.708 35.071", "Si -5.528 -1.879 36.410", "Si -7.593 -3.089 38.665", "Ni -10.152 -7.625 39.021", "Si -8.764 -5.273 37.997", "Si -1.778 -1.838 40.913", "Mo -4.335 -6.411 40.979", "Si -3.038 -4.107 40.901", "Si -3.691 -0.666 43.176", "Mo -6.250 -5.282 43.196", "Si -4.966 -2.940 43.177", "Si -3.430 -5.444 38.802", "Mo -6.201 -9.872 38.745", "Si -4.830 -7.571 38.628", "Si -5.621 -4.141 40.932", "Mo -8.203 -8.726 40.888", "Si -6.906 -6.398 40.879", "Si -7.539 -2.982 43.146", "Mo -10.096 -7.583 43.193", "Si -8.811 -5.252 43.190", "Si -3.642 -9.900 38.724", "Mo -2.407 -2.971 38.654", "Si -1.137 -0.735 38.729", "Si -5.614 -8.720 40.905", "Mo -4.322 -1.800 40.932", "Si -6.912 -11.023 40.909", "Si -7.542 -7.602 43.147", "Mo -6.251 -0.650 43.185", "Si -8.814 -9.875 43.166", "Si -7.528 -7.555 38.668", "Mo -6.280 -0.669 38.672", "Si -8.822 -9.881 38.305", "Si -9.457 -6.428 40.931", "Mo -4.325 -11.025 40.923", "Si -3.044 -8.722 40.981", "Si -3.685 -5.282 43.181", "Mo -6.255 -9.892 43.183", "Si -4.969 -7.569 43.193", "Si -3.708 -0.627 38.673", "Mo -6.223 -5.305 38.701", "Si -5.093 -2.869 38.785", "Si -9.464 -11.053 40.851", "Mo -8.179 -4.092 40.966", "Si -6.906 -1.784 40.886", "Si -3.690 -9.918 43.179", "Mo -2.408 -2.956 43.196", "Si -1.114 -0.638 43.174", "Si -4.935 -10.889 36.764", "Si -4.430 -4.133 37.016", "Si -9.458 -11.067 45.431", "Mo -8.171 -4.119 45.447", "Si -6.883 -1.793 45.427", "Si -3.677 -9.914 47.697", "Mo -2.388 -2.966 47.703", "Si -1.102 -0.641 47.696", "Si -5.594 -8.762 49.956", "Mo -4.307 -1.814 49.956", "Si -6.870 -11.035 49.956", "Si -7.518 -7.607 52.217", "Mo -6.231 -0.659 52.217", "Si -8.794 -9.880 52.217", "Si -1.758 -1.828 45.434", "Mo -4.320 -6.432 45.452", "Si -3.035 -4.101 45.437", "Si -3.677 -0.674 47.696", "Mo -6.239 -5.277 47.702", "Si -4.952 -2.950 47.695", "Si -9.443 -11.072 49.956", "Mo -8.156 -4.124 49.956", "Si -6.870 -1.796 49.956", "Si -3.668 -9.917 52.217", "Mo -2.382 -2.969 52.217", "Si -1.095 -0.641 52.217", "Si -9.456 -6.448 45.443", "Mo -4.322 -11.048 45.444", "Si -3.033 -8.722 45.439", "Si -3.676 -5.293 47.698", "Mo -6.239 -9.898 47.702", "Si -4.952 -7.570 47.697", "Si -5.594 -4.143 49.956", "Mo -8.156 -8.744 49.956", "Si -6.870 -6.415 49.956", "Si -7.518 -2.988 52.217", "Mo -10.081 -7.589 52.217", "Si -8.794 -5.260 52.217", "Si -5.609 -4.139 45.434", "Mo -8.171 -8.742 45.445", "Si -6.885 -6.416 45.432", "Si -7.525 -2.983 47.696", "Mo -10.088 -7.587 47.704", "Si -8.800 -5.259 47.696", "Si -1.744 -1.833 49.956", "Mo -4.307 -6.434 49.956", "Si -3.020 -4.106 49.956", "Si -3.668 -0.678 52.217", "Mo -6.231 -5.279 52.217", "Si -4.944 -2.951 52.217", "Si -5.610 -8.757 45.438", "Mo -4.322 -1.810 45.449", "Si -6.885 -11.032 45.434", "Si -7.526 -7.604 47.696", "Mo -6.239 -0.656 47.701", "Si -8.801 -9.880 47.694", "Si -9.443 -6.452 49.956", "Mo -4.307 -11.053 49.956", "Si -3.020 -8.725 49.956", "Si -3.668 -5.297 52.217", "Mo -6.231 -9.898 52.217", "Si -4.944 -7.570 52.217"]}, "notes_on_the_results": {"warnings": ["At the interface r²SCAN puts Ni 0.75 eV lower as an interstitial, so the main values aren't those of its lowest site."]}, "run_times": ["r²SCAN relaxation in our DFT code, 2 runs (251 atoms): 472 to 520 s each on 16 vCPUs (AMD EPYC).", "search of the dopant's sites with the learned potential PET-MAD (251 atoms): 1,727 s on 16 vCPUs (Intel Xeon).", "r²SCAN relaxation in our DFT code, 28 runs (251 to 502 atoms): 430 to 1,055 s each on 32 vCPUs (AMD EPYC, Intel Xeon).", "r²SCAN single point in our DFT code, 12 runs (2 to 252 atoms): 3 to 196 s each on 16 vCPUs (AMD EPYC).", "r²SCAN single point in our DFT code, 12 runs (251 to 502 atoms): 242 to 559 s each on 32 vCPUs (AMD EPYC, Intel Xeon).", "HSE06 single point in our DFT code, 10 runs (251 to 252 atoms): 151 to 612 s each on 32 vCPUs (AMD EPYC, Intel Xeon).", "HSE06 single point in our DFT code (2 atoms): 7 s on 16 vCPUs (AMD EPYC).", "HSE06 single point in our DFT code (3 atoms): 37 s on 16 vCPUs (AMD EPYC).", "r²SCAN band edges of a bulk crystal in our DFT code, 2 runs (2 atoms): 5 s each on 16 vCPUs (AMD EPYC).", "HSE06 band edges of a bulk crystal in our DFT code (2 atoms): 7 s on 16 vCPUs (AMD EPYC)."]}